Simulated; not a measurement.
{"material": "perovskite SrTiO₃ with 1 La for Sr and 1 Al for Ti in 4 formula units, in the lowest arrangement found, as a (001) film at −2% biaxial strain", "wanted": "its permittivity, soft modes and gap, as a capacitor's dielectric", "series": ["perovskite SrTiO₃ with 1 La for Sr and 1 Al for Ti in 4 formula units, in the lowest arrangement found, as a (001) film under biaxial strain: the strain changes", "perovskite SrTiO₃ with 1 La for Sr and 1 Al for Ti in 4 formula units, in the lowest arrangement found, as a (hkl) film at −2% biaxial strain: the film's plane changes"], "method": "Plane-wave PAW DFT in VASP 6.6.1 (a patched build, r10), at 0 K and without spin, in a neutral periodic cell, Sr₃LaTi₃AlO₁₂. It has a cutoff of 600 eV, mostly the GW potentials, a correction for Pulay stress, and 16 k-points, moved a quarter of a step off Γ. The learned potential PET-MAD searched for distortions from 33 shaken starts, and PBEsol relaxed its lowest minimum. As the cell repeats, its added La and Al atoms form endless rows of sites under 4 Å apart. Each functional relaxed the atoms and the lattice itself, and went on downhill wherever a vibration at Γ was unstable, alone or with a strain, whose stiffness was taken from the learned potential. So only distortions with this cell's period were tried. The film is a bulk cell with no surfaces, which can stretch and shear out of its plane. Its strain is counted from the stress-free cell's lattice in the same functional, made cubic at its own volume, and is positive in tension. Force constants are by central differences: along all 57 directions in PBEsol, and along the soft and polar ones (13 in r²SCAN+rVV10 and 14 in the LDA) in the others, with PBEsol's between the rest. Optical permittivities and Born charges are by perturbation theory, which VASP doesn't have for meta-GGAs. So each permittivity that is labelled r²SCAN+rVV10 has that functional's structure and forces, but PBEsol's optical part and Born charges on that structure. For fields of 1 MV/cm, the atoms are relaxed at fixed strain under the field's forces on their zero-field Born charges, with the symmetry that the field leaves. Gaps are on a finer mesh through Γ. A hybrid's is for the r²SCAN+rVV10 structure, as PBEsol's gap there plus the hybrid's change from it on a coarse mesh. The dielectric-dependent hybrid is PBE0 with its share of exact exchange set to 1 over PBEsol's mean optical permittivity there.", "definitions": "Permittivities are relative and at fixed strain, for one domain with classical ions at 0 K, and have no part from moving walls, hopping defects or carriers. a, b and c are the conventional axes of the ideal perovskite structure, as this cell deforms them. Where it shears them, values along a, b and c are along the three perpendicular directions that lie nearest to them. A mean is a third of the trace. A numerical range is for every force constant being 0.1 eV/Å² stiffer or softer, and a permittivity is given as over a value where a direction that carries a dipole is too flat to resolve. The permittivity between two fields is the change in electric displacement over the change in field, each applied to the relaxed cell. An axis's soft mode is the lowest transverse vibration that gives at least a tenth of the ions' permittivity along it, or else the one that gives most. Where several give about a tenth, a slight change in the forces can change which that is. Even with no strain, a film's plane can split equal vibrations, and so their share. A negative frequency is an imaginary one. A polar distortion is one that allows a polarisation which the ions on their ideal sites wouldn't, and may be only a dopant's off-centring. Shifts are from the nearest ideal sites, less the anions' mean shift. Their polarisation has no part from the electrons, and includes that of the atoms that move around a dopant or vacancy, which isn't ferroelectricity. Space groups hold within 0.012 Å, and coordinations are Hoppe's effective ones. A cell's framework is the bonds of the cations on Ti's sites, up to 1.3 times each one's mean length. The cell counts as its phase while it keeps most of the ideal framework's bonds, gains few others, and keeps roughly its shape, so it may be tilted, distorted, or rebuilt around a dopant.", "known_errors": ["Against measurements, where the first method is judged by marks that were set beforehand. In these checks alone, a cell with any polar distortion counts as having a 1/ε of 0, since none of the measured crystals is ferroelectric.", "1/ε of titanates and KTaO₃ at room temperature, in r²SCAN+rVV10, PBEsol and the LDA: 5 values are off by a mean 46%, 61% and 32%, or with signs −43%, −61% and −12% (mark 20%). That misses. Scored again afterwards, with each polar cell's own permittivity: 5 values are off by a mean 36%, 42% and 32%, or with signs −33%, −41% and −12%.", "1/ε of rutile, titanates and BaZrO₃ under 50 K, in r²SCAN+rVV10, PBEsol and the LDA: 6 values are off by a mean 32%, 49% and 31%, or with signs −27%, −49% and −2.7% (mark 20%). That misses.", "1/ε between undoped oxides or their axes, in r²SCAN+rVV10, PBEsol and the LDA: 20 changes are off by 23%, 24% and 26% of their mean size (mark 50%); the sign is right in 20, 20 and 20 of 20 (mark 80%). That passes. Scored again afterwards, with each polar cell's own permittivity: 20 changes are off by 24%, 26% and 26% of their mean size; the sign is right in 20, 19 and 20 of 20.", "1/ε with doping or alloying, in rutile, perovskites and MgO, where Al in rutile has only a sign, in r²SCAN+rVV10, PBEsol and the LDA: 7 changes are off by 132%, 122% and 136% of their mean size (mark 50%); the sign is right in 8, 5 and 7 of 10 (mark 80%). That misses. Scored again afterwards, with each polar cell's own permittivity: 7 changes are off by 62%, 72% and 63% of their mean size; the sign is right in 8, 6 and 7 of 10.", "Whether a crystal, alloy or strained film is ferroelectric when cold, in r²SCAN+rVV10, PBEsol and the LDA: it's right in 17, 15 and 17 of 19 (mark 80%). That passes.", "Anatase's soft mode under strain, with no measurement on strained rutile, in r²SCAN+rVV10, PBEsol and the LDA: 3 changes are off by 113%, 121% and 62% of their mean size (mark 50%); the sign is right in 3, 3 and 3 of 3 (mark 100%). That misses.", "SrTiO₃'s permittivity between ±1 MV/cm at room temperature, from a fit that is probably extrapolated, and which of two directions in rutile a field lowers more, in r²SCAN+rVV10, PBEsol and the LDA: 1 value is off by 39%, 54% and 17%, or with signs 39%, 54% and 17% (mark 30%); the sign is right in 1, 1 and 1 of 1 (mark 100%). That misses.", "Undoped oxides' soft modes at room temperature, in r²SCAN+rVV10, PBEsol and the LDA: 11 values are off by a mean 17%, 27% and 15%, or with signs −14%, −27% and −9% (mark 15%). That misses.", "Lattice constants from rutile to RuO₂, IrO₂ and SnO₂, in r²SCAN+rVV10, PBEsol and the LDA: 6 changes are off by 10%, 17% and 16% of their mean size (mark 20%); the sign is right in 6, 6 and 6 of 6 (mark 100%). That passes.", "Undoped oxides' lattice constants at room temperature, in r²SCAN+rVV10, PBEsol and the LDA: 12 values are off by a mean 0.2%, 0.3% and 1.2%, or with signs −0.2%, −0.3% and −1.2% (mark 0.5%). That passes.", "Undoped oxides' optical permittivity, which for the first method is PBEsol's on its structure, in r²SCAN+rVV10, PBEsol and the LDA: 7 values are off by a mean 15%, 16% and 15%, or with signs 15%, 16% and 15% (mark 10%). That misses.", "Undoped oxides' gaps, mostly optical ones, in HSE06, the dielectric-dependent hybrid, r²SCAN+rVV10, PBEsol and the LDA: 18 values are off by a mean 8%, 6%, 29%, 42% and 40%, or with signs −2.6%, 3.0%, −29%, −42% and −40% (mark 10%); 11 changes are off by 38%, 20%, 38%, 48% and 43% of their mean size (mark 50%); the sign is right in 10, 11, 10, 9 and 10 of 11 (mark 80%). That passes.", "Undoped SrTiO₃ is slightly ferroelectric here in r²SCAN+rVV10 and PBEsol, but not in the LDA, so a change that undoes this can raise its permittivity. The real crystal isn't polar even when cold, because of its ions' quantum motion, which is left out here.", "A ferroelectric cell's permittivity is that of one frozen domain. So a dopant or strain that makes it more polar can lower it here, and yet raise it at room temperature, by bringing the Curie point nearer. No such permittivity has a check against measurements.", "A finer k-mesh moved a soft mode's force constant by up to 0.1 eV/Å² in rutile, anatase and SrTiO₃, which is about 3% of a permittivity of 100, and 30% of one of 1,000. Equivalent axes can differ by as much. Four cases were repeated whole on finer meshes, which moved their gaps by under 1%.", "In the first 63 repeats in Quantum ESPRESSO, with other potentials, PBEsol's 1/ε differed by a median 3%. Soft crystals differed more: KTaO₃'s permittivity was about 330 here and 2,500 there, and BaO's 109 and 75.", "A doped cell is one arrangement, and not an average over them. So the arrangement, and the cell's shape, can decide the sign of a change, and of a trend with the share.", "The learned potential slightly favours polar forms. Of the first 135 cells that were searched again from another seed, two ended lower, by 1 and 4 meV per formula unit. "], "static_permittivity_normal_to_the_film": {"r²SCAN+rVV10": 84.1, "PBEsol": 92.8, "LDA": 68.4}, "static_permittivity_along_a_b_c": {"r²SCAN+rVV10": [54.2, 81.7, 84.1], "PBEsol": [60.9, 101, 92.8], "LDA": [50.2, 71.1, 68.4]}, "mean_static_permittivity": {"r²SCAN+rVV10": 73.3, "PBEsol": 84.9, "LDA": 63.2}, "optical_permittivity_along_a_b_c": {"PBEsol on the r²SCAN+rVV10 structure": [5.68, 5.81, 5.65], "PBEsol": [5.66, 5.79, 5.66], "LDA": [5.67, 5.8, 5.66]}, "normal to the film": {"static_permittivity's_numerical_range": {"r²SCAN+rVV10": [81.1, 87.2], "PBEsol": [89.1, 96.9], "LDA": [66.5, 70.5]}, "permittivity_between_fields_of_±1_MV_per_cm": {"r²SCAN+rVV10": 79.2, "PBEsol": 85.3, "LDA": 66.2}, "polarisation_gained_in_each_field_uC_per_cm2": {"r²SCAN+rVV10": [6.95, 6.9], "PBEsol": [7.33, 7.61], "LDA": [5.72, 5.82]}, "energy_stored_in_each_field_J_per_cm3": {"r²SCAN+rVV10": [3.35, 3.32], "PBEsol": [3.47, 3.66], "LDA": [2.78, 2.86]}}, "soft_mode_along_a_b_c_per_cm": {"r²SCAN+rVV10": [107, 118, 141], "PBEsol": [169, 71, 132], "LDA": [187, 154, 153]}, "its_share_of_the_ions'_permittivity": {"r²SCAN+rVV10": [0.12, 0.12, 0.71], "PBEsol": [0.13, 0.12, 0.69], "LDA": [0.39, 0.23, 0.6]}, "the_cell's_lowest_and_highest_optical_vibration_per_cm": {"PBEsol": [71, 824]}, "gap_eV": {"r²SCAN+rVV10": 2.42, "PBEsol": 2.09, "LDA": 2.1, "HSE06": 3.58, "dielectric-dependent hybrid": 3.63}, "dielectric-dependent_hybrid's_share_of_exact_exchange": 0.175, "space_group": {"r²SCAN+rVV10": "P2, barely polar", "PBEsol": "P2, barely polar", "LDA": "P2, barely polar"}, "a_b_c_A": {"r²SCAN+rVV10": [3.788, 3.788, 3.944], "PBEsol": [3.783, 3.783, 3.939], "LDA": [3.749, 3.749, 3.906]}, "angles_deg": {"r²SCAN+rVV10": [90.0, 90.0, 90.0], "PBEsol": [90.0, 90.0, 90.0], "LDA": [90.0, 90.0, 90.0]}, "volume_per_formula_unit_A3": {"r²SCAN+rVV10": 56.58, "PBEsol": 56.35, "LDA": 54.89}, "mean_polar_shift_of_Ti_along_a_b_c_A": {"r²SCAN+rVV10": [0.0, 0.0, -0.01], "PBEsol": [0.0, 0.0, -0.006], "LDA": [0.0, 0.0, -0.006]}, "polarisation_of_the_ions'_shifts_by_formal_charges_uC_per_cm2": {"r²SCAN+rVV10": 0.1, "PBEsol": 0.4, "LDA": 0.4}, "mean_angle_at_the_anions_that_join_octahedra_deg": {"r²SCAN+rVV10": 170.9, "PBEsol": 169.9, "LDA": 169.7}, "as_a_film": {"normal_along_a_b_c": [0.0, 0.0, 1.0], "mean_stress_in_the_plane_GPa": {"r²SCAN+rVV10": -6.0, "PBEsol": -5.6, "LDA": -6.0}, "energy_over_the_stress-free_cell_meV_per_formula_unit": {"r²SCAN+rVV10": 35.2, "PBEsol": 31.7, "LDA": 32.1}}, "what_explains_them_in_r²SCAN+rVV10": {"by_element": {"Sr": {"mean_bond_A": 2.681, "shortest_bond_A": 2.568, "coordination": 11.0, "largest_shift_A": 0.09, "mean_PBEsol_born_charge_along_a_b_c_e": [2.57, 2.5, 2.67]}, "La": {"mean_bond_A": 2.64, "shortest_bond_A": 2.525, "coordination": 10.8, "largest_shift_A": 0.09, "mean_PBEsol_born_charge_along_a_b_c_e": [4.09, 4.39, 4.38]}, "Ti": {"mean_bond_A": 1.939, "shortest_bond_A": 1.917, "coordination": 6.0, "largest_shift_A": 0.04, "mean_PBEsol_born_charge_along_a_b_c_e": [6.42, 6.73, 6.14]}, "Al": {"mean_bond_A": 1.898, "shortest_bond_A": 1.872, "coordination": 5.9, "largest_shift_A": 0.0, "mean_PBEsol_born_charge_along_a_b_c_e": [3.91, 3.84, 3.94]}, "O": {"largest_shift_A": 0.37, "mean_PBEsol_born_charge_along_a_b_c_e": [-2.92, -2.99, -2.9]}}, "framework's_bonds": {"ideal": 24, "lost": 0, "new": 0}, "valence_edge": {"over_the_mean_potential_at_the_oxygen_cores_eV": 122.28, "elements'_shares": {"O": 0.97}}, "conduction_edge": {"over_the_mean_potential_at_the_oxygen_cores_eV": 124.71, "elements'_shares": {"Ti": 0.96}}}, "changes": {"from": "perovskite SrTiO₃ with 1 La for Sr and 1 Al for Ti in 4 formula units, in the lowest arrangement found, as a (001) film at 0% biaxial strain", "1000 over the static permittivity normal to the film": {"r²SCAN+rVV10": -4.6, "PBEsol": -4.2, "LDA": -3.9, "methods_agree_on_the_sign": "yes"}, "1000 over the mean static permittivity": {"r²SCAN+rVV10": 7.2, "PBEsol": 3.1, "LDA": 5.5, "methods_agree_on_the_sign": "yes"}, "the permittivity between fields of ±1 MV/cm normal to the film": {"r²SCAN+rVV10": 19.2, "PBEsol": 19.9, "LDA": 12.4, "methods_agree_on_the_sign": "yes"}, "the gap, in eV": {"r²SCAN+rVV10": 0.06, "PBEsol": 0.05, "LDA": 0.08, "HSE06": 0.09, "dielectric-dependent hybrid": 0.07, "methods_agree_on_the_sign": "yes"}}, "r²SCAN+rVV10_structure": {"cell_A": [[3.788, 3.788, 0.0], [3.788, -3.788, 0.0], [0.0, 0.0, -7.887]], "fractional_positions": {"Sr": "0.0000 0.0000 0.4912; 0.0000 0.0000 0.0113; 0.5000 0.5000 0.0082", "La": "0.5000 0.5000 0.4881", "Ti": "0.0000 0.5000 0.7546; 0.5000 0.0000 0.7517; 0.5000 0.0000 0.2470", "Al": "0.0000 0.5000 0.2495", "O": "0.0000 0.5000 0.4995; 0.0000 0.5000 0.0000; 0.2069 0.2054 0.7496; 0.5000 0.0000 0.5006; 0.2609 0.2677 0.2547; 0.5000 0.0000 0.9988; 0.2992 0.7020 0.7431; 0.2378 0.7561 0.2523; 0.7008 0.2980 0.7431; 0.7931 0.7946 0.7496; 0.7622 0.2439 0.2523; 0.7391 0.7323 0.2547"}}, "notes_on_the_results": {"doubts": ["The dopants have one of several orientations to the film, the same at every strain. In the stress-free cell, PBEsol's permittivity is 68.8 normal to this plane, and 68.8 to 189 over the planes that are equivalent without dopants or distortions."]}, "run_times": ["a search with the learned potential PET-MAD, 2 runs (20 atoms): 77 to 79 s each on 16 vCPUs (AMD EPYC, Intel Xeon).", "PBEsol relaxation in VASP, 4 runs (20 atoms): 159 to 287 s each on 16 vCPUs (AMD EPYC).", "PBEsol forces on displaced atoms in VASP, 11 runs (20 atoms): 550 to 1,162 s each on 16 vCPUs (AMD EPYC, Intel Xeon).", "r²SCAN+rVV10 relaxation in VASP, 3 runs (20 atoms): 786 to 1,617 s each on 16 vCPUs (AMD EPYC, Intel Xeon).", "PBEsol permittivity and Born charges by perturbation theory in VASP, 3 runs (20 atoms): 465 to 854 s each on 16 vCPUs (AMD EPYC, Intel Xeon).", "r²SCAN+rVV10 forces on displaced atoms in VASP, 9 runs (20 atoms): 475 to 1,102 s each on 16 vCPUs (AMD EPYC, Intel Xeon).", "r²SCAN+rVV10 relaxation under constant forces in VASP, 2 runs (20 atoms): 924 to 1,166 s each on 16 vCPUs (AMD EPYC).", "r²SCAN+rVV10 levels on a fine mesh in VASP (20 atoms): 258 s on 16 vCPUs (Intel Xeon).", "PBEsol relaxation under constant forces in VASP, 2 runs (20 atoms): 154 to 191 s each on 16 vCPUs (AMD EPYC).", "PBEsol levels on a fine mesh in VASP, 3 runs (20 atoms): 111 to 145 s each on 16 vCPUs (AMD EPYC, Intel Xeon).", "LDA relaxation in VASP, 2 runs (20 atoms): 194 to 315 s each on 16 vCPUs (AMD EPYC, Intel Xeon).", "LDA forces on displaced atoms in VASP, 4 runs (20 atoms): 126 to 852 s each on 16 vCPUs (AMD EPYC, Intel Xeon).", "LDA permittivity and Born charges by perturbation theory in VASP (20 atoms): 374 s on 16 vCPUs (Intel Xeon).", "LDA relaxation under constant forces in VASP, 2 runs (20 atoms): 117 to 180 s each on 16 vCPUs (AMD EPYC, Intel Xeon).", "LDA levels on a fine mesh in VASP (20 atoms): 209 s on 16 vCPUs (AMD EPYC).", "HSE06 single point in VASP, 2 runs (20 atoms): 260 to 337 s each on 32 vCPUs (AMD EPYC, Intel Xeon).", "dielectric-dependent hybrid single point in VASP (20 atoms): 222 s on 32 vCPUs (AMD EPYC)."]}